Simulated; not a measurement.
{"formula": "In4Ti3Br12", "space_group": "Cm", "property": "surface energy and band edges", "of": {"face": "(1 1 -1)", "terminations": ["Br, with In (out of InBr) at 0.95 Å and 3 Br at 2.00 Å beneath it as cut", "Br (out of InBr), with In at 1.34 Å beneath it as cut"]}, "method": {"name": "r²SCAN+U+rVV10 (U = 1.4 eV on Ti) on a slab", "program": "dft"}, "notes": ["The cut isn't flat, but goes round some atoms.", "The cut breaks 6.2 In–Br (3.15 to 3.62 Å) bonds per nm², besides 5.2 In–Br (3.74 to 3.86 Å) contacts, for the two new faces together.", "The slab's two sides differ, so its energy and stress are their means, and any pair of numbers is in the order of the terminations.", "With a U, the d or f electrons at a face may have several states, and no other was sought.", "The slab is bare and stoichiometric. A learned potential (PET-OMat) chose its cut.", "The remaining notes are on the crystal's structure and ground state.", "In our tests on five chlorides and bromides, the gap in r²SCAN with a U was up to 1.5 eV too narrow.", "r²SCAN+U+rVV10 can choose the wrong magnetic order, or give one to a crystal that really has none.", "With a U, an order of the d orbitals can distort a crystal far more than it really does."], "caution": "Some of these results are doubtful; see the notes after them.", "values": {"mean_surface_energy_J_per_m2": null, "ionisation_energy_eV": null, "electron_affinity_eV": null}, "structure": {"cell": {"a": 12.755, "b": 7.373, "c": 13.015, "beta": 107.67}, "sites": [["In", "2a", 0, 0, 0], ["In", "2a", 0.1678, 0, 0.592], ["In", "2a", 0.3661, 0, 0.2168], ["In", "2a", 0.5978, 0, 0.8242], ["Ti", "2a", 0.6683, 0, 0.1543], ["Ti", "2a", 0.7545, 0, 0.4025], ["Ti", "2a", 0.8483, 0, 0.6638], ["Br", "2a", 0.0516, 0, 0.7786], ["Br", "2a", 0.4691, 0, 0.0314], ["Br", "2a", 0.6409, 0, 0.5419], ["Br", "2a", 0.8754, 0, 0.2713], ["Br", "4b", 0.128, 0.2511, 0.2809], ["Br", "4b", 0.2121, 0.2516, 0.0292], ["Br", "4b", 0.3056, 0.252, 0.7807], ["Br", "4b", 0.3851, 0.2557, 0.5334]], "relaxed_in": "r²SCAN+U+rVV10 (U = 1.4 eV on Ti)", "starting_structure": "a calculated one from the Materials Cloud three-dimensional crystals database, as copied in the data set Massive Atomic Diversity", "slab": {"atoms": 114, "thickness_A": 18.0, "surface_cell": {"a": 14.96, "b": 15.21, "gamma": 58.5}}}, "ground_state": {"method": "r²SCAN+U+rVV10", "program": "dft", "energy_above_hull_meV_per_atom": 3, "magnetic_order": "antiferromagnetic", "kind_of_order_is_decided_in_this_method": false}, "notes_on_the_results": {"notes": ["Those differ slightly, which adds to the error of any difference between the runs, and can by itself fail a check.", "As cut, the slab has an electric field inside, from a polar cut or from charge that passes between its sides, and it wasn't relaxed. Another termination of this face needn't have one. Such a field tilts a slab's levels, and makes its energy depend on its thickness. Its electrons may also have filled other orbitals than the crystal's, which can itself give a field. So its figures are unreliable, and none is given as a value.", "The remaining notes are on the crystal's structure and ground state.", "The crystal's relaxation began in space group R-3m with 19 atoms in the primitive cell, and didn't keep that symmetry.", "The magnetic order is undecided, since the lowest states are too close to rank with confidence.", "The gap depends on the order: in r²SCAN+U+rVV10 and on the same k-points, another state, with a net moment of 2.0 μB per formula unit, has a gap that is 0.12 eV narrower."], "on_the_method": {"known_error": "None applies, since it gives no value."}}, "run_times": {"this_property": ["The learned potential PET-OMat, first guess at the structure, which DFT may not use (38 atoms): 20 s on 4 vCPUs (AMD EPYC).", "The learned potential PET-OMat, screening and relaxations of candidate slabs, 5 runs: from 2.5 min (at most 96 atoms, 1 face) to 11 min (at most 200 atoms, 7 faces) on 16 vCPUs, summing to 24 min.", "r²SCAN+U+rVV10 single point, 5 runs (spin-polarised, cell with vacuum): from 5.6 min (114 atoms, 4 k-points) to 54 min (114 atoms, 24 k-points) on 32 vCPUs (AMD EPYC), summing to 97 min.", "r²SCAN+U+rVV10 single point, 8 runs (spin-polarised): from 19 s (38 atoms, 12 k-points) to 9.7 min (76 atoms, 6 k-points, cell with vacuum) on 16 vCPUs (AMD EPYC), summing to 25 min.", "r²SCAN+U+rVV10 single point, out of memory, 2 runs (114 atoms, spin-polarised, cell with vacuum): 40 s (4 k-points) and 65 s (24 k-points) on 32 vCPUs.", "r²SCAN+U+rVV10 single point, 2 runs (114 atoms, 3 k-points, spin-polarised, cell with vacuum): 24 to 31 min each on 32 vCPUs (AMD EPYC).", "r²SCAN+U+rVV10 single point with band energies (38 atoms, 9 k-points, bands at 1 k-point, spin-polarised): 21 s on 16 vCPUs (AMD EPYC).", "HSE06 single point with band energies (38 atoms, 9 k-points, bands at 2 k-points, spin-polarised): 96 s on 32 vCPUs (AMD EPYC).", "Together these used 96 vCPU-hours.", "These runs were for 8 cuts of its faces together."]}}